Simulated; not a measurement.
{"formula": "ZnAl2TeSe3", "space_group": "P1", "property": "Seebeck coefficient against doping and temperature", "of": {"carriers": "holes"}, "method": {"name": "Boltzmann equation at a constant relaxation time, on r²SCAN's bands with spin–orbit coupling and without rVV10", "program": "The DFT code and BoltzTraP2 26.3.1", "known_error": "In our only tests with gaps over 1 eV in r²SCAN, on three oxides and TiCoSb, whose gaps reach 2.2 eV, it fell short of all 14 measured coefficients, typically by a third."}, "notes": ["BoltzTraP2 interpolated the bands from 688 k-points that symmetry leaves distinct, and misses further points near the edges by about 1 meV.", "Each mass is that of one parabolic band with as many holes and the same conductivity or Seebeck coefficient.", "The values without an axis are for grains of all orientations side by side. In so low a symmetry the axes are the conductivity's principal ones, which are found anew at each doping and temperature.", "While one sign of carrier conducts, the coefficient depends on how the relaxation time changes with energy, and not on its length. The second set of values has scattering in proportion to the density of states, which in doped crystals missed measurements by more, nearly always falling short, and sometimes had the wrong sign.", "The highest power factor is sought among the dopings of 10¹⁷ to 10²¹ per cm³ that give the coefficient the carriers' own sign, and leave the Fermi level within 0.5 eV of the gap.", "Doping only moves the Fermi level in the static crystal's bands, which is crude at 10²¹ per cm³. Phonon drag and polarons are left out, and whether the crystal can be so doped or so heated isn't calculated.", "The remaining notes are on the crystal's structure and ground state.", "The gap in r²SCAN+rVV10 is typically 20 to 30% too narrow, by our tests."], "values": {"net_doping_per_cm3": [1e+18, 1e+19, 1e+20, 1e+21], "seebeck_coefficient_microvolt_per_K": {"300 K": [567, 374, 206, 68], "600 K": [686, 489, 295, 120], "900 K": [735, 537, 340, 151]}, "seebeck_coefficient_with_scattering_by_density_of_states_microvolt_per_K": {"300 K": [426, 235, 88, 38], "600 K": [578, 381, 199, 69], "900 K": [654, 456, 264, 99]}, "seebeck_coefficient_by_axis_microvolt_per_K": {"best conducting": {"300 K": [565, 372, 204, 65], "600 K": [681, 484, 290, 112], "900 K": [727, 528, 331, 140]}, "second": {"300 K": [587, 393, 219, 73], "600 K": [698, 500, 306, 130], "900 K": [749, 551, 354, 166]}, "third": {"300 K": [532, 341, 193, 110], "600 K": [721, 524, 336, 175], "900 K": [793, 595, 399, 212]}}, "conductivity_over_relaxation_time_1e18_per_ohm_m_s": {"300 K": [0.037, 0.37, 3.3, 25], "600 K": [0.028, 0.28, 2.7, 23], "900 K": [0.023, 0.23, 2.2, 19]}, "conductivity_over_relaxation_time_by_axis_1e18_per_ohm_m_s": {"best conducting": {"300 K": [0.087, 0.86, 7.7, 57], "600 K": [0.064, 0.64, 6.2, 50], "900 K": [0.05, 0.5, 4.9, 41]}, "second": {"300 K": [0.019, 0.19, 1.8, 15], "600 K": [0.016, 0.16, 1.5, 14], "900 K": [0.014, 0.14, 1.3, 12]}, "third": {"300 K": [0.0056, 0.054, 0.42, 3.7], "600 K": [0.0042, 0.042, 0.41, 4.2], "900 K": [0.0043, 0.043, 0.43, 4.4]}}, "fermi_level_below_the_valence_band_top_eV": {"300 K": [-0.09, -0.03, 0.04, 0.16], "600 K": [-0.27, -0.15, -0.02, 0.14], "900 K": [-0.47, -0.29, -0.11, 0.1]}, "conductivity_mass_in_electron_masses": {"300 K": [0.76, 0.77, 0.85, 1.1], "600 K": [1.0, 1.0, 1.0, 1.2], "900 K": [1.2, 1.2, 1.3, 1.5]}, "seebeck_mass_in_electron_masses": {"300 K": [1.8, 1.8, 2.2, 2.3], "600 K": [2.2, 2.2, 2.3, 2.2], "900 K": [2.2, 2.2, 2.2, 2.1]}, "highest_power_factor_over_relaxation_time_1e10_W_per_m_K2_s": {"300 K": 17, "600 K": 35, "900 K": 46}, "doping_at_that_power_factor_per_cm3": {"300 K": 3e+20, "600 K": 5e+20, "900 K": 7e+20}, "seebeck_coefficient_at_that_power_factor_microvolt_per_K": {"300 K": 139, "600 K": 163, "900 K": 179}, "gap_of_these_bands_eV": 2.34}, "structure": {"cell": {"a": 5.656, "b": 5.677, "c": 6.763, "alpha": 113.44, "beta": 113.76, "gamma": 91.06}, "sites": [["Zn", "1a", 0, 0, 0], ["Al", "1a", 0.2241, 0.7376, 0.4853], ["Al", "1a", 0.4845, 0.5175, 0.0025], ["Te", "1a", 0.618, 0.1393, 0.7199], ["Se", "1a", 0.1069, 0.6142, 0.7402], ["Se", "1a", 0.377, 0.3851, 0.2583], ["Se", "1a", 0.8605, 0.882, 0.2575]], "relaxed_in": "r²SCAN+rVV10", "starting_structure": "a calculated one from the Open Quantum Materials Database"}, "ground_state": {"method": "r²SCAN+rVV10", "program": "dft", "energy_above_hull_meV_per_atom": 14, "magnetic_order": "none"}, "notes_on_the_results": {"notes": ["The bands have a gap of 2.34 eV, against a gap of 2.43 eV without spin–orbit coupling.", "Within 0.3 eV of their top, the valence bands have maxima at Γ (one valley), at the zone-boundary point k = (0.5, 0.5, −0.5) (one valley, in one spin–orbit branch, 0.21 eV lower) and at Γ (one valley, 0.21 eV lower). Here k is in the reciprocal axes of the conventional cell. Valleys with a barrier of under 15 meV between them count as one. Where the coupling parts the spins, a valley that is named for a point may lie beside it."]}, "run_times": {"this_property": ["r²SCAN single point (7 atoms, 4×4×4 k-mesh): 10 s on 4 vCPUs (AMD EPYC).", "r²SCAN single point (7 atoms, 294 k-points): 16 s on 16 vCPUs (AMD EPYC).", "r²SCAN single point with band energies (7 atoms, 4×4×4 k-mesh, bands at 203 k-points): 18 s on 16 vCPUs (AMD EPYC).", "r²SCAN single point with band energies (7 atoms, 4×4×4 k-mesh, bands at 15 k-points): 12 s on 4 vCPUs (AMD EPYC).", "r²SCAN+SOC single point with band energies, 3 runs (7 atoms, 4×4×4 k-mesh): from 44 s (bands at 304 k-points) to 77 s (bands at 268 k-points) on 16 vCPUs, summing to 2.9 min.", "BoltzTraP2, band interpolation and Boltzmann transport (7 atoms, 16 bands, 688 irreducible k-points): 15 s on 4 vCPUs (AMD EPYC).", "BoltzTraP2, band interpolation and search for valleys (7 atoms, 16 bands, 688 irreducible k-points): 12 s on 4 vCPUs (AMD EPYC).", "Together these used 58 vCPU-minutes."]}}